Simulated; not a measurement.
{"film": "amorphous Ga–Zn oxide (Ga:Zn = 1:1)", "defect": "an added water molecule", "series": "Water molecules in amorphous Ga–Zn oxide (Ga:Zn = 1:1), from site to site", "method": "Plane-wave PAW DFT in our DFT code, at the one k-point (¼, ¼, ¼) and at the film's own fixed lattice. r²SCAN found the structures, with the middle of a smooth cutoff at 330 eV in the searches and then at 540 eV. HSE06, DD-PBE0 and HISS are single points at those structures, at 510 eV. DD-PBE0 has 1/ε∞ = 0.306 of exact exchange, by the film's calculated ε∞, and HISS is a double range-separated hybrid. An even number of electrons was relaxed without spin, and then tested for a lower magnetic state in r²SCAN, but not in the hybrids. \"HSE06, relaxed\" is no single point, but has each structure converged again in HSE06. At each charge DFT relaxed starting structures about the site. Where a first round of those gave a form of the wanted sort, with an even number of electrons, a learned potential proposed more. The lowest form of that sort was taken, which needn't be the lowest in the cell. Where hops were searched, it then settled, step by step, into any lower minimum that it reaches with its charge kept, either over less than 0.2 eV or, if that minimum is no hop away, by a way no higher than its lowest hop. The film wasn't annealed about it. Only the neutral molecule was searched, whole or split into two hydroxyls. For those, each H in turn was also tried on every O within 6 Å of the chosen one, so they needn't be neighbours. The first starts lay within about 3.5 Å of the chosen O, and were followed wherever they relaxed to. No dispersion correction was added, which would lower a molecule's energy in the film. Its turning and rattling are treated as harmonic vibrations, which is crude in a wide void. A formation energy counts from the free molecule at rest. The edges are from a 2×2×2 mesh through Γ. Electrons that spread over more than a quarter of the atoms are the band's, and give no value. Atoms' charges and spins, lengths and harmonic wavenumbers are r²SCAN's, the last with all but the defect's own atoms held. A free energy adds the ideal gases, those atoms' modes and an O₂'s spin states, less the chosen O's three modes for each O of the film that those atoms include or replace, and no other change in the film's vibrations or edges. To see whether the glass itself had relaxed, each of r²SCAN's forms was undone and relaxed, which can miss a gain. A form one hop away wasn't, and may include one. It's the end of a hop that was recorded, and others may end lower. In, Ga and Zn count as bonded to O, F or N within 2.65, 2.35 and 2.5 Å, and to Cl within 0.35 more. Two anions are bonded within 2.1 Å, or 2.3 with Cl. A metal's count of O leaves out an added O₂. Its bond to O is broken or made if it passes that length by 0.15 Å on both sides. Coordinates are in Å from the middle of the defect's anions, or from the O that has most of a lone hole, as are a form's distances to the chosen site and to other forms. The film's change leaves out any atom that is added or taken out, with its bonds.", "film's_making": "The film is modelled by 8 cubic, periodic and stoichiometric cells of 162 atoms, with no surface and no hydrogen of their own. A learned potential cooled each from a melt, at 10 K/ps from 1,900 to 700 K, at no pressure. r²SCAN relaxed the cells to zero pressure, though a cube keeps a shear stress of about 1 GPa, and aged them: it put a vacancy (neutral, and +2) or a proton at each O, or a hydride beside each metal atom, relaxed, undid that and relaxed again, and kept any form that was over 0.04 eV lower with no O–O or metal–metal bond. A wider search can still find lower ones. A sputtered or ALD film isn't made so, and its structure may differ.", "known_errors": "At 30 sites of ten such defects in three compositions, r²SCAN's search was repeated with up to twice the starts and other random shakes. Of their 55 forms, 51 kept their energy within 0.05 eV. The other four differed by 0.3 to 0.5 eV (20 to 35% of r²SCAN's mean gap), two each way, so a search can miss a lower form. In cells four times as large, relaxed again in r²SCAN at the lower cutoff and with no new search, 55 formation energies moved by 0.13 eV, and 39 levels by 0.12 (root mean squares; both about 9% of that gap). Those of charged added O, of two holes and of two trapped electrons moved by up to 0.5. At the same structures, 16 r²SCAN levels differed in VASP by 0.04 eV, and 47 formation energies by 0.08 (root mean squares; 3 and 6% of that gap).", "lab_check": "No energy or level of this defect in an amorphous film was compared with a measurement, so those and their trends with composition are unchecked. In crystals, the enthalpies of making Zn(OH)₂, GaOOH and In(OH)₃ from their metals' oxides and water vapour were compared with measured ones, at 298 K and with r²SCAN's harmonic modes. HSE06's were 20% off (0.14 eV for each H₂O; a root mean square), within our bar of 0.2 eV, DD-PBE0's 19%, HISS's 18% and r²SCAN's 6%. HSE06's changes between metals were off by 97% of the measured changes (0.2 eV), which misses our bar of 50%, mostly as it binds GaOOH's water too weakly. The other hybrids' were about as far off, and r²SCAN's by 25%.", "cell": {"atoms": "Ga36 Zn36 O90", "side_Å": 12.66, "film's_density_g/cm³": 5.17}, "site": "cell 6, site 73, an O that was chosen beside its cell's widest void", "cell's_gap_eV": {"r²SCAN": 1.76, "HSE06": 2.97, "DD-PBE0": 4.23, "HISS": 3.91, "HSE06, relaxed": 2.98}, "charges": [{"charge": "0", "starting_structures": "171", "it_is": "two hydroxyls", "its_anions": [{"atom": "O", "its_metals_(and_how_many_O_each_has)": "Ga at 2.01 Å (5 O), Zn at 2.10 Å (4 O), Ga at 2.14 Å (5 O)", "Bader_charge_e": -1.31}, {"atom": "O", "its_metals_(and_how_many_O_each_has)": "Ga at 2.01 Å (5 O), Zn at 2.04 Å (4 O)", "Bader_charge_e": -1.27}], "hydrogen": [{"nearest_O_Å": 0.969, "next_O_Å": 2.1, "between_those_O_Å": 3.0, "nearest_O's_metals": "Ga at 2.01 Å (5 O), Zn at 2.04 Å (4 O)", "other_H_Å": 5.764, "Bader_charge_e": 0.58}, {"nearest_O_Å": 0.992, "next_O_Å": 1.66, "between_those_O_Å": 2.61, "nearest_O's_metals": "Ga at 2.01 Å (5 O), Zn at 2.10 Å (4 O), Ga at 2.14 Å (5 O)", "other_H_Å": 5.764, "Bader_charge_e": 0.61}], "from_the_chosen_site_Å": 4.35, "film's_change": {"furthest_move": "O by 0.90 Å", "move_over_0.5_Å": "2 O", "bonds_broken": "2 Ga–O", "bonds_made": "2 Ga–O"}, "atoms_within_3.5_Å_xyz": "O 0.29 -0.30 -1.15; Ga -1.20 0.79 -0.92; Ga 0.78 -1.71 0.10; O -1.55 0.85 0.87; O 0.75 -0.95 1.80; O 1.21 2.00 -0.05; O -1.21 -2.00 0.05; Zn 0.02 1.72 1.65; Ga 2.15 0.51 -1.01; H 0.55 2.39 -0.68; Zn -1.93 -0.91 1.61; O 2.60 -1.24 -0.45; O -0.85 2.57 -1.54; Zn 0.84 -1.10 -2.91; O -2.44 0.28 -2.18; H -1.53 -2.90 0.23", "its_own_atoms'_wavenumbers_cm⁻¹": [3661, 3162, 1091, 1025, 925, 724, 454, 410, 392, 345, 303, 267], "formation_energy_eV": {"r²SCAN": -0.59, "HSE06": -0.25, "DD-PBE0": -0.29, "HISS": -0.33, "HSE06, relaxed": -0.25}, "to_add_for_a_free_energy_eV": {"against": "0.01 bar of H₂O", "100 °C": 0.87}, "lowest_form_of_the_other_sort": {"it_is": "a whole molecule", "its_anions": [{"atom": "O", "its_metals_(and_how_many_O_each_has)": "Zn at 2.05 Å (4 O)", "Bader_charge_e": -1.29}], "hydrogen": [{"nearest_O_Å": 0.979, "next_O_Å": 1.72, "between_those_O_Å": 2.51, "nearest_O's_metals": "Zn at 2.05 Å (4 O)", "other_H_Å": 1.666, "Bader_charge_e": 0.63}, {"nearest_O_Å": 0.992, "next_O_Å": 1.6, "between_those_O_Å": 2.56, "nearest_O's_metals": "Zn at 2.05 Å (4 O)", "other_H_Å": 1.666, "Bader_charge_e": 0.64}], "from_the_chosen_site_Å": 2.52, "film's_change": {"furthest_move": "O by 0.28 Å"}, "atoms_within_3.5_Å_xyz": "O 0.00 0.00 0.00; H 0.23 0.25 -0.92; H -0.44 -0.88 0.10; Zn -0.45 1.47 1.35; O 1.44 1.25 -1.63; O -1.28 -2.09 0.75; O 0.05 0.07 2.64; Ga 2.59 0.54 -0.33; Zn 1.75 -0.58 1.99; O -2.48 0.02 -1.21; O 2.53 -1.22 0.20; O 2.27 1.24 1.33; O -0.13 3.08 0.39; Ga -2.73 -1.62 -0.33; Ga 0.59 2.98 -1.35; Zn -1.31 -1.36 2.73; O 0.32 -2.59 -2.06; Zn 1.84 -2.72 -0.82; Ga -1.93 0.97 -2.69; O -2.51 1.86 1.48", "its_own_atoms'_wavenumbers_cm⁻¹": [3402, 3116, 1470, 978, 801, 669, 356, 306, 230], "formation_energy_eV": {"r²SCAN": -0.33, "HSE06": -0.03, "DD-PBE0": -0.09, "HISS": -0.18, "HSE06, relaxed": -0.03}, "to_add_for_a_free_energy_eV": {"against": "0.01 bar of H₂O", "100 °C": 0.86}}}], "two_hydroxyls_over_the_whole_molecule_eV": {"r²SCAN": -0.26, "HSE06": -0.22, "DD-PBE0": -0.19, "HISS": -0.15, "HSE06, relaxed": -0.22}, "note_on_the_runs": "A run of rough relaxations has up to four, with the time of all and the steps of the longest.", "run_times": ["rough r²SCAN relaxations of a search, in our DFT code, 47 runs (162 to 165 atoms): 56 to 1,805 s each on 4 vCPUs (AMD EPYC, Intel Xeon).", "relaxations with a learned potential, and not DFT (165 atoms): 3 s on one shared H100.", "r²SCAN relaxation and single point, in our DFT code, 3 runs (162 to 165 atoms): 159 to 550 s each on 8 vCPUs (AMD EPYC, Intel Xeon).", "single points in HSE06, DD-PBE0, HISS, with the search for lower states, in our DFT code, 3 runs (162 to 165 atoms): 37 to 62 s each on one H100.", "HSE06 relaxation and single point, in our DFT code, 3 runs (162 to 165 atoms): 20 s each on one H100.", "r²SCAN force constants by finite differences, in our DFT code, 3 runs (162 to 165 atoms): 211 to 3,596 s each on 8 vCPUs (AMD EPYC, Intel Xeon).", "the molecule H₂O in each method, with its modes, in our DFT code (3 atoms): 168 s on 8 vCPUs (AMD EPYC).", "single points in r²SCAN, HSE06, DD-PBE0, HISS, with the search for lower states, in our DFT code (162 atoms): 131 s on one H100.", "single points in HSE06, with the search for lower states, in our DFT code (162 atoms): 38 s on one H100."]}